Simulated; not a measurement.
{"material": "TiN(001) on CaF₂(111) (fluorite structure)", "family": "metal films on oxides and halides", "design": {"metal": "TiN(001)", "substrate": "CaF2(111)"}, "interface": "TiN(001) on CaF₂(111) (fluorite structure)", "metal_structure": "rock salt", "model": "A clean film on a clean face, at 0 K. It is strained to a common cell with at least six of its atoms to a layer, and never to a smaller one or a multiple of that, even where the two lattices match, so it usually meets the face at many different sites. The work of adhesion is the work to part them, or twice the metal's surface energy if that is less. The contact angle follows from it by the Young–Dupré equation.", "method": "r²SCAN+rVV10 with PAW at 450 eV, in the DFT code. The learned potential PET-MAD searched for the face's reconstruction and the film's placing, and DFT relaxed the lowest that it found, with the ceramic's lower half held and the film's outer layers rigid. There is no dipole correction. Each material's crystal and surface energy, and an insulator's band edges, were calculated once beforehand, and aren't among this design's timed runs.", "check_against_measurements": {"summary": "The work of adhesion was compared with published wetting, mostly read at second hand (Harding 1970, Ogino 1973, Li 1992, Gladkikh 2015, and others). Nearly all is of liquid drops, whose works were divided by 0.78, the median ratio of the liquids' measured tensions to the calculated surface energies. On 46 pairs, changes were 0.73 J/m² off, against 0.84 for predicting none, but changes of substrate alone were no better than predicting none, and Fe, Co and Ni on silica came out about 1 J/m² too low. So the least change is supported only for a change of metal. A single contact angle, fitted to all pairs, does better, at 0.60. Pairs that reacted in the laboratory were left out, though some are allowed here, such as Ti on MgO. The angle was not scored, and the height and the barrier are unchecked. Three pairs that were found later, on Y₂O₃ and BaTiO₃, were missed by 0.4 to 0.6 J/m², and leave those figures nearly as they are. Only 16 of the listed crystals were compared, so the rest are unchecked, as are films of Sb, Bi and compounds.", "properties": {"work of adhesion": {"bar": "missed, with an error in a change of 0.73 J/m² where at most 0.45 was allowed, and 73% of signs right where 80% were needed", "least_change_taken_as_resolved": "0.8 J/m²"}}, "failed": {"a work of adhesion's change between two substrates": "an error in a change of 0.68 J/m², against a bar of 0.45 and 0.60 for predicting no change"}}, "warnings": ["The film is perfectly ordered, and none of its elements is let gather at a face. Its contact angle is only formal."], "work_of_adhesion_J_per_m2": 0.46, "work_to_part_J_per_m2": 0.46, "work_to_part_before_sides_relax_J_per_m2": 0.71, "work_to_part_by_PET_MAD_J_per_m2": 0.43, "given_back_as_sides_relax_J_per_m2": {"film": 0.07, "ceramic": 0.18}, "contact_angle_degrees": 138, "metal_surface_energy_J_per_m2": 1.78, "ceramic_surface_energy_mean_of_both_faces_J_per_m2": 0.6, "first_layer_above_highest_ceramic_atom_angstrom": 2.13, "first_layer_to_nearest_ceramic_atom": {"N–F": {"least_angstrom": 2.69, "mean_angstrom": 2.86, "film_atoms": 13, "film_atoms_near_the_least": 13, "near_means_within_angstrom": 0.35}, "N–Ca": {"least_angstrom": 3.07, "mean_angstrom": 3.47, "film_atoms": 13, "film_atoms_near_the_least": 5, "near_means_within_angstrom": 0.35}, "Ti–F": {"least_angstrom": 2.16, "mean_angstrom": 2.87, "film_atoms": 13, "film_atoms_near_the_least": 5, "near_means_within_angstrom": 0.35}, "Ti–Ca": {"least_angstrom": 3.52, "mean_angstrom": 3.64, "film_atoms": 13, "film_atoms_near_the_least": 12, "near_means_within_angstrom": 0.35}}, "in_the_top_angstrom_of_a_cell_of_the_bare_face": "1 F and 1 Ca", "area_angstrom2": 114.3, "film_principal_strains": [0.0515, -0.0631], "angle_as_laid_between_film_shortest_in_plane_bond_and_face_shortest_repeat_degrees": 10.9, "k_mesh": [4, 2, 1], "electron_barrier_with_HSE06_edges_eV": 2.2, "ceramic_HSE06_gap_on_its_mesh_eV": 9.53, "barrier_range_over_the_middle_atoms_eV": 0.61, "barrier_definition": "The bulk's HSE06 conduction edge, lined up on the electrostatic potential at the slab's middle atoms, less the slab's r²SCAN+rVV10 Fermi level. The range is the span of those atoms' line-ups. That span is between single sites of a thin, relaxed slab, and isn't the mean's error. In 173 test designs the innermost atoms alone moved the mean by at most about 0.25 eV.", "bulk_HSE06_and_r2SCAN_edges_seconds_on_16_CPUs": 4, "structure_relaxed_by_PET_MAD": {"cell_angstrom": [[5.745, 3.317, 0.0], [-11.489, 13.267, 0.0], [0.0, 0.0, 27.897]], "elements": ["F", "F", "F", "F", "F", "F", "F", "F", "F", "Ca", "Ca", "Ca", "Ca", "Ca", "Ca", "Ca", "Ca", "Ca", "F", "F", "F", "F", "F", "F", "F", "F", "F", "F", "F", "F", "F", "F", "F", "F", "F", "F", "Ca", "Ca", "Ca", "Ca", "Ca", "Ca", "Ca", "Ca", "Ca", "F", "F", "F", "F", "F", "F", "F", "F", "F", "F", "F", "F", "F", "F", "F", "F", "F", "F", "Ca", "Ca", "Ca", "Ca", "Ca", "Ca", "Ca", "Ca", "Ca", "F", "F", "F", "F", "F", "F", "F", "F", "F", "Ti", "Ti", "Ti", "Ti", "Ti", "Ti", "Ti", "Ti", "Ti", "Ti", "Ti", "Ti", "Ti", "N", "N", "N", "N", "N", "N", "N", "N", "N", "N", "N", "N", "N", "Ti", "Ti", "Ti", "Ti", "Ti", "Ti", "Ti", "Ti", "Ti", "Ti", "Ti", "Ti", "Ti", "N", "N", "N", "N", "N", "N", "N", "N", "N", "N", "N", "N", "N", "Ti", "Ti", "Ti", "Ti", "Ti", "Ti", "Ti", "Ti", "Ti", "Ti", "Ti", "Ti", "Ti", "N", "N", "N", "N", "N", "N", "N", "N", "N", "N", "N", "N", "N", "Ti", "Ti", "Ti", "Ti", "Ti", "Ti", "Ti", "Ti", "Ti", "Ti", "Ti", "Ti", "Ti", "N", "N", "N", "N", "N", "N", "N", "N", "N", "N", "N", "N", "N"], "positions_angstrom": [[-9.57, 12.162, 5.5], [-7.655, 8.845, 5.5], [-5.74, 12.162, 5.5], [0.004, 8.845, 5.5], [-3.825, 8.845, 5.5], [1.919, 5.528, 5.5], [-1.91, 5.528, 5.5], [-7.655, 15.478, 5.5], [0.004, 2.212, 5.5], [-5.743, 14.371, 6.313], [-3.828, 11.054, 6.313], [-7.658, 11.054, 6.313], [-1.914, 7.737, 6.313], [-5.743, 7.737, 6.313], [0.001, 4.42, 6.313], [1.916, 7.737, 6.313], [-9.573, 14.371, 6.313], [3.831, 4.42, 6.313], [-7.657, 13.266, 7.116], [-5.742, 9.95, 7.116], [-3.827, 13.266, 7.116], [-3.827, 6.633, 7.116], [-1.912, 9.95, 7.116], [-1.912, 3.316, 7.116], [0.002, 6.633, 7.116], [-11.487, 13.266, 7.116], [1.917, 3.316, 7.116], [-5.744, 14.372, 8.659], [-3.829, 11.056, 8.659], [-7.659, 11.056, 8.659], [-1.914, 7.739, 8.659], [-5.744, 7.739, 8.659], [0.001, 4.422, 8.659], [-3.829, 4.422, 8.659], [-9.574, 14.372, 8.659], [3.83, 4.422, 8.659], [-7.66, 13.267, 9.454], [-5.745, 9.95, 9.454], [-3.83, 13.267, 9.454], [-3.83, 6.633, 9.454], [-1.915, 9.95, 9.454], [-1.915, 3.317, 9.454], [-0.0, 6.633, 9.454], [0.0, 0.0, 9.454], [1.915, 3.317, 9.454], [-9.561, 12.127, 10.35], [-7.718, 8.759, 10.339], [-5.689, 12.184, 10.39], [0.028, 8.908, 10.36], [-3.938, 8.85, 10.34], [1.944, 5.504, 10.313], [-1.894, 5.566, 10.338], [3.851, 2.23, 10.291], [0.0, 2.212, 10.304], [-7.701, 13.368, 11.844], [-6.056, 10.018, 11.996], [-3.771, 13.381, 12.121], [-3.718, 6.629, 12.046], [-2.004, 9.666, 11.968], [-1.864, 3.328, 11.851], [0.156, 6.675, 11.851], [-5.729, 16.595, 11.848], [1.937, 3.233, 11.864], [-9.62, 12.263, 12.703], [-2.035, 11.945, 12.573], [-5.805, 12.296, 12.695], [0.054, 8.781, 12.658], [-4.082, 8.848, 12.576], [2.022, 5.5, 12.599], [-1.744, 5.48, 12.644], [3.843, 2.259, 12.585], [0.005, 2.22, 12.59], [-5.862, 14.582, 13.728], [-3.99, 11.003, 13.266], [-7.713, 11.932, 13.939], [-1.356, 7.333, 13.912], [-5.879, 7.634, 13.336], [0.183, 4.441, 13.426], [2.337, 7.687, 13.81], [-9.838, 14.307, 13.794], [3.834, 4.38, 13.421], [-1.643, 11.321, 16.216], [-3.42, 8.799, 16.229], [0.547, 9.579, 16.207], [-3.852, 13.069, 16.199], [-5.614, 10.536, 16.205], [-6.053, 14.87, 16.024], [-7.827, 12.276, 16.017], [-8.269, 16.73, 16.14], [-4.287, 17.507, 16.006], [-10.546, 18.423, 16.146], [-6.541, 19.238, 16.176], [-12.734, 20.3, 16.027], [-8.78, 20.994, 16.016], [-1.436, 9.204, 15.998], [-3.234, 6.632, 15.989], [-10.757, 20.648, 16.026], [-3.63, 10.936, 16.048], [0.351, 11.728, 16.03], [-5.826, 12.691, 15.97], [-1.868, 13.436, 15.988], [-8.036, 14.54, 15.954], [-4.069, 15.261, 15.959], [-10.284, 16.32, 15.97], [-6.283, 17.085, 15.974], [-12.53, 18.084, 15.979], [-8.541, 18.848, 15.969], [0.334, 11.711, 18.207], [-1.431, 9.132, 18.192], [-3.194, 6.588, 18.165], [-1.883, 13.52, 18.182], [-3.645, 10.947, 18.208], [-4.082, 15.303, 18.123], [-5.874, 12.74, 18.152], [-6.277, 17.051, 18.139], [-8.056, 14.5, 18.115], [-8.527, 18.867, 18.156], [-10.272, 16.282, 18.154], [-10.733, 20.626, 18.151], [-12.519, 18.098, 18.147], [-1.654, 11.327, 18.182], [-3.422, 8.773, 18.184], [0.553, 9.539, 18.171], [-3.868, 13.114, 18.166], [-5.634, 10.561, 18.176], [-6.069, 14.896, 18.103], [-7.843, 12.346, 18.116], [-8.28, 16.685, 18.134], [-4.299, 17.452, 18.103], [-10.513, 18.457, 18.141], [-6.526, 19.232, 18.151], [-12.713, 20.252, 18.126], [-8.746, 21.016, 18.114], [-1.659, 11.326, 20.285], [-3.426, 8.775, 20.285], [0.551, 9.54, 20.285], [-3.868, 13.112, 20.285], [-5.636, 10.561, 20.285], [-6.078, 14.898, 20.285], [-7.846, 12.346, 20.285], [-8.287, 16.684, 20.285], [-4.31, 17.449, 20.285], [-10.497, 18.47, 20.285], [-6.52, 19.235, 20.285], [-12.706, 20.256, 20.285], [-8.729, 21.021, 20.285], [-1.438, 9.157, 20.285], [-3.206, 6.606, 20.285], [-10.718, 20.638, 20.285], [-3.647, 10.943, 20.285], [0.33, 11.709, 20.285], [-5.857, 12.729, 20.285], [-1.88, 13.495, 20.285], [-8.066, 14.515, 20.285], [-4.089, 15.28, 20.285], [-10.276, 16.301, 20.285], [-6.299, 17.066, 20.285], [-12.485, 18.087, 20.285], [-8.508, 18.852, 20.285], [0.33, 11.709, 22.397], [-1.438, 9.157, 22.397], [-3.206, 6.606, 22.397], [-1.88, 13.495, 22.397], [-3.647, 10.943, 22.397], [-4.089, 15.28, 22.397], [-5.857, 12.729, 22.397], [-6.299, 17.066, 22.397], [-8.066, 14.515, 22.397], [-8.508, 18.852, 22.397], [-10.276, 16.301, 22.397], [-10.718, 20.638, 22.397], [-12.485, 18.087, 22.397], [-1.659, 11.326, 22.397], [-3.426, 8.775, 22.397], [0.551, 9.54, 22.397], [-3.868, 13.112, 22.397], [-5.636, 10.561, 22.397], [-6.078, 14.898, 22.397], [-7.846, 12.346, 22.397], [-8.287, 16.684, 22.397], [-4.31, 17.449, 22.397], [-10.497, 18.47, 22.397], [-6.52, 19.235, 22.397], [-12.706, 20.256, 22.397], [-8.729, 21.021, 22.397]]}, "structure_relaxed_by_DFT": {"cell_angstrom": [[5.745, 3.317, 0.0], [-11.489, 13.267, 0.0], [0.0, 0.0, 27.897]], "elements": ["F", "F", "F", "F", "F", "F", "F", "F", "F", "Ca", "Ca", "Ca", "Ca", "Ca", "Ca", "Ca", "Ca", "Ca", "F", "F", "F", "F", "F", "F", "F", "F", "F", "F", "F", "F", "F", "F", "F", "F", "F", "F", "Ca", "Ca", "Ca", "Ca", "Ca", "Ca", "Ca", "Ca", "Ca", "F", "F", "F", "F", "F", "F", "F", "F", "F", "F", "F", "F", "F", "F", "F", "F", "F", "F", "Ca", "Ca", "Ca", "Ca", "Ca", "Ca", "Ca", "Ca", "Ca", "F", "F", "F", "F", "F", "F", "F", "F", "F", "Ti", "Ti", "Ti", "Ti", "Ti", "Ti", "Ti", "Ti", "Ti", "Ti", "Ti", "Ti", "Ti", "N", "N", "N", "N", "N", "N", "N", "N", "N", "N", "N", "N", "N", "Ti", "Ti", "Ti", "Ti", "Ti", "Ti", "Ti", "Ti", "Ti", "Ti", "Ti", "Ti", "Ti", "N", "N", "N", "N", "N", "N", "N", "N", "N", "N", "N", "N", "N", "Ti", "Ti", "Ti", "Ti", "Ti", "Ti", "Ti", "Ti", "Ti", "Ti", "Ti", "Ti", "Ti", "N", "N", "N", "N", "N", "N", "N", "N", "N", "N", "N", "N", "N", "Ti", "Ti", "Ti", "Ti", "Ti", "Ti", "Ti", "Ti", "Ti", "Ti", "Ti", "Ti", "Ti", "N", "N", "N", "N", "N", "N", "N", "N", "N", "N", "N", "N", "N"], "positions_angstrom": [[-9.57, 12.162, 5.5], [-7.655, 8.845, 5.5], [-5.74, 12.162, 5.5], [0.004, 8.845, 5.5], [-3.825, 8.845, 5.5], [1.919, 5.528, 5.5], [-1.91, 5.528, 5.5], [-7.655, 15.478, 5.5], [0.004, 2.212, 5.5], [-5.743, 14.371, 6.313], [-3.828, 11.054, 6.313], [-7.658, 11.054, 6.313], [-1.914, 7.737, 6.313], [-5.743, 7.737, 6.313], [0.001, 4.42, 6.313], [1.916, 7.737, 6.313], [-9.573, 14.371, 6.313], [3.831, 4.42, 6.313], [-7.657, 13.266, 7.116], [-5.742, 9.95, 7.116], [-3.827, 13.266, 7.116], [-3.827, 6.633, 7.116], [-1.912, 9.95, 7.116], [-1.912, 3.316, 7.116], [0.002, 6.633, 7.116], [-11.487, 13.266, 7.116], [1.917, 3.316, 7.116], [-5.744, 14.372, 8.659], [-3.829, 11.056, 8.659], [-7.659, 11.056, 8.659], [-1.914, 7.739, 8.659], [-5.744, 7.739, 8.659], [0.001, 4.422, 8.659], [-3.829, 4.422, 8.659], [-9.574, 14.372, 8.659], [3.83, 4.422, 8.659], [-7.66, 13.267, 9.454], [-5.745, 9.95, 9.454], [-3.83, 13.267, 9.454], [-3.83, 6.633, 9.454], [-1.915, 9.95, 9.454], [-1.915, 3.317, 9.454], [0.0, 6.633, 9.454], [0.0, 0.0, 9.454], [1.915, 3.317, 9.454], [-9.577, 12.148, 10.246], [-7.701, 8.774, 10.249], [-5.702, 12.188, 10.293], [0.033, 8.876, 10.258], [-3.917, 8.858, 10.246], [1.946, 5.51, 10.236], [-1.889, 5.528, 10.24], [3.84, 2.228, 10.21], [-0.002, 2.208, 10.219], [-7.705, 13.364, 11.737], [-6.024, 10.018, 11.865], [-3.756, 13.4, 11.942], [-3.689, 6.646, 11.845], [-1.97, 9.687, 11.833], [-1.858, 3.297, 11.774], [0.129, 6.643, 11.742], [-5.752, 16.59, 11.768], [1.92, 3.232, 11.761], [-9.643, 12.246, 12.681], [-1.998, 11.985, 12.535], [-5.787, 12.314, 12.659], [0.092, 8.743, 12.613], [-4.015, 8.836, 12.535], [2.013, 5.514, 12.573], [-1.768, 5.473, 12.602], [3.78, 2.209, 12.582], [0.001, 2.198, 12.553], [-5.85, 14.544, 13.503], [-3.958, 11.027, 13.012], [-7.705, 11.838, 13.717], [-1.455, 7.402, 13.677], [-5.824, 7.619, 13.11], [0.157, 4.426, 13.256], [2.16, 7.725, 13.452], [-9.753, 14.352, 13.534], [3.805, 4.345, 13.294], [-1.643, 11.34, 15.998], [-3.417, 8.822, 16.003], [0.547, 9.618, 15.989], [-3.843, 13.087, 15.96], [-5.607, 10.544, 15.98], [-6.052, 14.895, 15.833], [-7.814, 12.281, 15.833], [-8.269, 16.776, 15.908], [-4.278, 17.521, 15.831], [-10.55, 18.458, 15.934], [-6.538, 19.272, 15.961], [-12.734, 20.32, 15.849], [-8.779, 21.02, 15.874], [-1.432, 9.218, 15.802], [-3.234, 6.641, 15.797], [-10.757, 20.666, 15.818], [-3.626, 10.951, 15.843], [0.35, 11.741, 15.82], [-5.819, 12.706, 15.744], [-1.861, 13.463, 15.805], [-8.03, 14.557, 15.745], [-4.063, 15.284, 15.731], [-10.282, 16.337, 15.766], [-6.279, 17.109, 15.771], [-12.531, 18.11, 15.774], [-8.54, 18.884, 15.754], [0.336, 11.73, 17.992], [-1.428, 9.145, 17.985], [-3.194, 6.612, 17.962], [-1.876, 13.544, 17.972], [-3.641, 10.971, 17.985], [-4.075, 15.324, 17.903], [-5.867, 12.769, 17.938], [-6.278, 17.067, 17.917], [-8.052, 14.525, 17.896], [-8.522, 18.882, 17.941], [-10.266, 16.305, 17.938], [-10.733, 20.65, 17.941], [-12.508, 18.133, 17.934], [-1.653, 11.348, 17.967], [-3.421, 8.795, 17.967], [0.555, 9.56, 17.96], [-3.864, 13.137, 17.94], [-5.628, 10.586, 17.958], [-6.065, 14.921, 17.9], [-7.839, 12.37, 17.916], [-8.278, 16.707, 17.921], [-4.297, 17.474, 17.903], [-10.508, 18.482, 17.936], [-6.522, 19.257, 17.939], [-12.712, 20.274, 17.928], [-8.743, 21.036, 17.922], [-1.656, 11.346, 20.07], [-3.424, 8.795, 20.07], [0.553, 9.56, 20.07], [-3.866, 13.132, 20.07], [-5.633, 10.581, 20.07], [-6.075, 14.918, 20.07], [-7.843, 12.367, 20.07], [-8.285, 16.704, 20.07], [-4.308, 17.47, 20.07], [-10.494, 18.49, 20.07], [-6.517, 19.256, 20.07], [-12.704, 20.276, 20.07], [-8.726, 21.041, 20.07], [-1.435, 9.178, 20.07], [-3.203, 6.626, 20.07], [-10.715, 20.659, 20.07], [-3.645, 10.964, 20.07], [0.332, 11.729, 20.07], [-5.854, 12.75, 20.07], [-1.877, 13.515, 20.07], [-8.064, 14.536, 20.07], [-4.086, 15.301, 20.07], [-10.273, 16.322, 20.07], [-6.296, 17.087, 20.07], [-12.483, 18.107, 20.07], [-8.506, 18.873, 20.07], [0.332, 11.729, 22.182], [-1.435, 9.178, 22.182], [-3.203, 6.626, 22.182], [-1.877, 13.515, 22.182], [-3.645, 10.964, 22.182], [-4.086, 15.301, 22.182], [-5.854, 12.75, 22.182], [-6.296, 17.087, 22.182], [-8.064, 14.536, 22.182], [-8.506, 18.873, 22.182], [-10.273, 16.321, 22.182], [-10.715, 20.659, 22.182], [-12.483, 18.107, 22.182], [-1.656, 11.346, 22.182], [-3.424, 8.795, 22.182], [0.553, 9.56, 22.182], [-3.866, 13.132, 22.182], [-5.633, 10.581, 22.182], [-6.075, 14.918, 22.182], [-7.843, 12.367, 22.182], [-8.285, 16.704, 22.182], [-4.308, 17.47, 22.182], [-10.494, 18.49, 22.182], [-6.517, 19.256, 22.182], [-12.704, 20.276, 22.182], [-8.726, 21.041, 22.182]]}, "notes_on_the_results": {"warnings": ["The ceramic's top, from which the height is taken, is at its highest F, and 0.33 Å above the bare face's. Of the atoms in its outer 1 Å, 4 of 9 F have risen by 0.12 to 0.37 Å, 1 of 9 Ca has risen by 0.10 Å and 3 of 9 F have sunk by 0.12 to 0.36 Å. The rest have kept their heights within 0.1 Å."]}, "run_times": ["search of a film's placings with PET-MAD (185 atoms): 239 s on 16 vCPUs (AMD EPYC).", "r²SCAN+rVV10 relaxation of a slab, 5 runs (81 to 185 atoms): 51 to 1,299 s each on 16 vCPUs (AMD EPYC).", "r²SCAN+rVV10 levels of a slab (185 atoms): 191 s on 16 vCPUs (AMD EPYC)."]}